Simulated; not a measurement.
{"formula": "Ca2LaNbO6", "space_group": "R3", "property": "point defect", "of": {"defect": "Zr on La's site"}, "method": {"name": "DD-RSH-CAM supercell at one k-point, with the atoms held where r²SCAN left them after a search in PBEsol, and corrected for its size", "program": "VASP 6.6.1, with our DFT code for the band gap and the permittivities, and pydefect 0.10.1 for the correction", "known_error": "Seventeen donors' levels were 0.19 eV from measured ones on average, but the six deeper than 0.1 eV were 0.4 off and the worst 1.7."}, "notes": ["Charges from +1 to −1 were calculated, in a supercell of 60 atoms whose images lie 10.1 Å apart. There, at one mean-value k-point, away from Γ, VASP relaxed ten defect structures with PBEsol, and then, with r²SCAN, the best at each charge that the defect held. A relaxation stops, often at its first step in the second functional, once it is predicted to gain under 4 meV more in the first or 8 meV in the second, and that gain is counted. One that runs out of steps may have up to 50 meV left. The size correction (after Kumagai and Oba) uses a static permittivity of 21.", "Only the nearest neighbours are listed, so longer bonds may be left out.", "The remaining notes are on the crystal's structure and ground state.", "The crystal lies 60 meV per atom above another structure of this formula, one built by analogy with a form of Ca₂NdNbO₆, in space group Pc.", "In a wide-gap oxide of Ti, V, Nb, Ta, Mo or W, the gap in r²SCAN is typically 0 to 15% below the measured edge of absorption, by our tests."], "caution": "Some of these results are doubtful; see the notes after them.", "values": {"host_band_gap_eV": 6.68, "stable_charges": [1, 0], "further_charges_may_be_stable": true, "transition_levels": [{"charges": "+1/0", "above_valence_band_eV": 5.19, "below_conduction_band_eV": 1.5}]}, "structure": {"cell": {"a": 5.771, "c": 14.967}, "sites": [["Ca", "3a", 0, 0, 0], ["Ca", "3a", 0, 0, 0.4956], ["La", "3a", 0, 0, 0.2241], ["Nb", "3a", 0, 0, 0.71], ["O", "9b", 0.0163, 0.3926, 0.4383], ["O", "9b", 0.066, 0.6712, 0.2839]], "relaxed_in": "r²SCAN", "starting_structure": "a calculated one from the Alexandria database"}, "ground_state": {"method": "r²SCAN", "program": "our DFT code", "energy_above_hull_meV_per_atom": 60, "magnetic_order": "none"}, "notes_on_the_results": {"notes": ["VASP then ran DD-RSH-CAM on two of the defect's structures and on the perfect cell, with the atoms held. Those are the states that were stable in r²SCAN or might become so, with any other spin that lay lowest in PBEsol but that neither of the two could hold, and the hybrid hasn't tested any other charge. The valence-band top is the perfect cell's highest level, moved by r²SCAN's step from its k-point to the true top, and the gap of 6.7 eV is DD-RSH-CAM's by our DFT code. DD-RSH-CAM's share of exact exchange falls from 100% at short range to 24% at long range, which is the inverse of the crystal's electronic permittivity, and is half way between at 0.3 Å. Where a band edge is made of d levels whose shell isn't full, DD-RSH-CAM's gap can be far too wide: by 1 to 3 eV in the monoxides from MnO to NiO (Liu et al., 2020, J. Phys.: Condens. Matter 32, 015502). In our tests it is 0.7 eV too wide in TiO₂, whose shell is empty, and in LiCoO₂, whose cobalt has no moment, it is 6.5 eV where HSE06 gives 4.2.", "As the Fermi level rises through the gap, the defect's charge goes from +1 to 0. (+1/0) lies 5.19 eV above the valence-band top and 1.50 eV below the conduction-band bottom. No negative state was found to be stable in the gap (but no starting structure put a second electron into the first one's distortion).", "Counting from the valence-band top, the study from r²SCAN's energies, in HSE06's gap of 5.3 eV, has (+1/0) at 4.32 eV. That puts (+1/0) 1.00 eV below HSE06's conduction-band bottom. That study's energy at a charge of 0 isn't plain r²SCAN's, whose self-interaction tends to spread a carrier. The trapped electron's energy is taken from its orbital, as calculated in the same structure without that carrier.", "At a charge of +1, it has 6 O at 2.01 to 2.34 Å, where La had 6 O at 2.30 to 2.58 Å. At a charge of 0, with one unpaired electron and 86% of the atoms' spin on one Nb, it has 6 O at 1.99 to 2.36 Å, where La had 6 O at 2.30 to 2.58 Å.", "With self-interaction taken out, the study in r²SCAN traps an electron 1.00 eV from the conduction-band bottom, at a charge of 0. Methods can differ by half an eV or more on such a carrier, even on one structure.", "Where Zr has a partly filled d or f shell, its levels are less sure, since its structures and spins come from semilocal functionals, and a hybrid too can misplace such a shell. At a charge of −1 the extra electrons spread widely from each of the search's usual starting structures that settled in PBEsol, whose conduction band lies too low. A DX centre isn't ruled out."]}, "run_times": {"this_property": ["Our DFT code, r²SCAN DFPT permittivity and Born charges with their ground state (10 atoms, 4×4×4 k-mesh, further k-points of its own for the field's response): 9 s on 16 vCPUs (AMD EPYC).", "Our DFT code, RPA@r²SCAN dielectric matrix at one q-point with its ground state (10 atoms, 4 k-points, 1,292 empty bands, 150 eV screening cutoff): 10 s on 16 vCPUs (AMD EPYC).", "Our DFT code, DD-RSH-CAM single point (10 atoms, 50 k-points): 29 s on 16 vCPUs (AMD EPYC).", "Our DFT code, DD-RSH-CAM's screened stand-in single point with band energies (10 atoms, 50 k-points, bands at 6 k-points): 57 s on 16 vCPUs (AMD EPYC).", "Our DFT code, r²SCAN single point (10 atoms, 4×4×4 k-mesh): 8 s on 4 vCPUs (AMD EPYC).", "Our DFT code, HSE06 single point with band energies (10 atoms, 50 k-points, bands at 6 k-points): 46 s on 16 vCPUs (AMD EPYC).", "Our DFT code, r²SCAN single point with band energies (10 atoms, 5×5×5 k-mesh, bands at 4 k-points): 9 s on 4 vCPUs (AMD EPYC).", "Our DFT code, r²SCAN DFPT Γ-point phonons, permittivity and Born charges with their ground state (10 atoms, 4×4×4 k-mesh, further k-points of its own for the field's response): 19 s on 16 vCPUs (AMD EPYC).", "pydefect, finite-size charge corrections, 17 runs: 2 to 3 s each on 4 vCPUs, summing to 35 s.", "Its runs, timed or not, include those on the perfect crystal, and the semilocal search for the defect's structures."]}}